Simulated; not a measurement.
{"molecule": "Cr(CO)4(OH2)", "what": "How aquatetracarbonylchromium ionises, takes up an electron and breaks into ions, in the gas", "formula": "C4H2CrO5", "ligands": {"CO": "carbonyl", "OH2": "aqua"}, "about": "Each species is calculated as one molecule in vacuum, in its lowest form found. Molecules are chosen to fill series, and some have never been made.", "series": ["The ions of M(CO)4(OH2), in the gas", "The ions of Cr(CO)4L (L neutral), in the gas", "Ions by the loss of CO from M(CO)4(OH2), in the gas", "Ions by the loss of CO from Cr(CO)4L (L neutral), in the gas", "Ions by the loss of OH2 from M(CO)4(OH2), in the gas", "Ions by the loss of L from Cr(CO)4L (L neutral), in the gas"], "method": {"program": "PySCF 2.15.1, with density fitting. Our own code converges most of its orbitals, by direct minimisation, moves the atoms, and does some of its sums in a faster order.", "structures": "Relaxed in ωB97X-D3(BJ) and def2-TZVP (def2-SVP on C and H past 12 atoms), with core potentials beyond Kr, and with diffuse s and p functions for an anion. Differences of its forces gave the harmonic vibrations. Hirshfeld's charges and spins rest on spherical, spin-restricted Hartree–Fock atoms in their ground configurations, with fractional fillings.", "search": "A neutral's shapes, conformers and spins were searched with the learned potential OrbMol-v2, and then with DFT. Each ion was relaxed in its likely spins, first in def2-SVP, from the neutral's structure, from forms that the potential proposed and, with up to 8 atoms, from stretched and bent ones. It's the lowest form that any start reached, even if its bonds changed. Other isomers weren't searched for, and may lie lower. A second search for Cr(CO)3(OH2)⁻ started with a neutral ligand pulled off.", "energies": "Differences of single points on those structures, with all electrons and scalar relativity (X2C), in x2c-TZVPPall with diffuse s, p and d functions (on H, x2c-TZVPall with a diffuse s). Each electronic state is the lowest found in ωB97X-D3(BJ), and the other methods start from it. Open shells are unrestricted, and so is a singlet where that was found to lower it. The main method is ωB97M-V, whose VV10 term is added after convergence, and B2GP-PLYP is a double hybrid. Each species has the spin that is lowest in ωB97M-V, unless all three other functionals put another lower. PBE0, and r²SCAN more so, tend to spread a hole or an extra electron too widely, which makes such ions too stable. An anion counts only if it holds its electron, in ωB97M-V and at its own structure, since the energy of one that doesn't depends on the basis.", "shared_terms": "Every method's value includes the same spin–orbit shift, from two-component X2C with Boettger's screening, in a split-valence basis, with 30% exact and 70% non-collinear Slater exchange, whose spin part is scaled where a transition metal's spin would otherwise change. In tests that scaling itself lowered a state by up to 0.14 eV (2% of an ionisation energy), and which states had it isn't recorded. The shift can also miss much of a degenerate level's lowering, which matters most in small radicals of heavy metals. Adiabatic values and thresholds are for 0 K, with the same unscaled zero-point energies. Vertical ones have none. An affinity is positive where the anion lies below the neutral.", "neutrals_whose_search_was_refined_in_PBE0-D3(BJ)_in_dft": ["Cr(CO)4(OH2)", "CO", "Cr(CO)4", "H2O"]}, "checks_against_measurements": ["On 24 measured vertical ionisation energies of transition metals' compounds (d⁰ and d¹⁰ halides and oxides, metallocenes and two carbonyls), ωB97M-V is off by a mean of 0.22 eV (2.3%), which passes the limit of 5% that was set beforehand, as do its trends. It had no case like this one, so this counts as unchecked.", "On 23 measured adiabatic ionisation energies of transition metals' compounds (small oxides, carbonyls, Cp compounds and three monofluorides), ωB97M-V is off by a mean of 0.22 eV (2.9%), which passes the limit of 5% that was set beforehand, as do its trends. It had no case like this one, so this counts as unchecked.", "On 36 measured adiabatic electron affinities of transition metals' compounds (mostly oxides and carbonyls, with only two halides), ωB97M-V is off by a mean of 0.20 eV (9.8%), which passes the limit of 12% that was set beforehand, as do its trends. It had no case like this one, so this counts as unchecked.", "On 14 measured vertical detachment energies (two thirds of them of metal halides' closed-shell anions), ωB97M-V is off by a mean of 0.13 eV (2.7%), but that is too few to judge. It gave no value for 1 more. Its mean signed error is -2.0%, and its largest is 0.22 eV. Its differences between related molecules are 17% off, and 5 of the 5 that are clearly not zero have the right sign. The other methods' mean errors are PBE0-D3(BJ) 11.1% on 14, r²SCAN-D4 15.0% on 14, B2GP-PLYP-D3(BJ) 5.4% on 14, CCSD(T) 1.2% on 14.", "On 16 measured thresholds of dissociative ionisation (of halomethanes, three hydrides and three carbonyls), ωB97M-V is off by a mean of 0.25 eV (2.1%), which passes the limit of 3% that was set beforehand, as do its trends. It had no case like this one, so this counts as unchecked.", "Vertical affinities and the other thresholds have no check of their own."], "check_of_the_search": "120 of these molecules, of up to 25 atoms, were drawn at random and calculated again from other starts, with twice the search. Of 63 main-group ones, 59 kept their ionisation energies and adiabatic affinity within 0.05 eV (about 0.5% of an ionisation energy), and in 1 a value changed by over 0.2 eV or only one search found the ion. Of 57 with a transition metal, 54 kept their ionisation energies and adiabatic affinity within 0.05 eV (about 0.5% of an ionisation energy), and in none a value changed by over 0.2 eV or only one search found the ion.", "check_in_a_second_code": "Psi4 1.11 repeated ωB97M-V's single points for 56 small molecules drawn at random, from its own first guess and with no search for the electronic state. Of 99 adiabatic ionisation energies and affinities, 88 agree within 0.02 eV (about 0.2% of an ionisation energy, or 1% of an affinity), and 9 differ by over 0.1 eV. In 8 of those Psi4's total energies are the higher, as they would be if it stopped in a higher state. The median difference is 0.3 meV. ", "doubts": ["Some of these results are doubtful; see the notes after them."], "ionisation": {"vertical_ionisation_energy": {"eV": {"ωB97M-V": 7.23, "PBE0-D3(BJ)": 7.48, "r²SCAN-D4": 7.7, "B2GP-PLYP-D3(BJ)": 8.38}, "agreement": "They agree on its sign, and span 1.15 eV (16% of ωB97M-V's).", "of_which_eV": {"spin–orbit": 0.0}}, "adiabatic_ionisation_energy": {"eV": {"ωB97M-V": 6.49, "PBE0-D3(BJ)": 6.94, "r²SCAN-D4": 7.58, "B2GP-PLYP-D3(BJ)": 8.43}, "agreement": "They agree on its sign, and span 1.94 eV (30% of ωB97M-V's).", "of_which_eV": {"zero-point": -0.1, "spin–orbit": 0.0}}, "the_ion's_relaxation_from_the_neutral's_structure_in_ωB97M-V_eV": -0.65, "the_orbital_that_is_emptied_in_ωB97M-V": {"percent_on": {"Cr 3d": 67, "O 2p": 18, "C 2p": 12}, "rms_radius_Å": 1.6, "without_that_electron_it_is_a": "doublet"}}, "attachment": {"vertical_electron_affinity": {"eV": {"ωB97M-V": 0.56, "PBE0-D3(BJ)": 0.84, "r²SCAN-D4": 0.98, "B2GP-PLYP-D3(BJ)": -0.34}, "agreement": "They disagree on its sign, and span 1.32 eV (236% of ωB97M-V's).", "of_which_eV": {"spin–orbit": 0.0}}, "adiabatic_electron_affinity": {"eV": {"ωB97M-V": 0.99, "PBE0-D3(BJ)": 1.29, "r²SCAN-D4": 1.48, "B2GP-PLYP-D3(BJ)": 1.26}, "agreement": "They agree on its sign, and span 0.49 eV (49% of ωB97M-V's).", "of_which_eV": {"zero-point": 0.06, "spin–orbit": 0.0}}, "anion's_vertical_detachment_energy": {"eV": {"ωB97M-V": 1.6, "PBE0-D3(BJ)": 1.86, "r²SCAN-D4": 1.96, "B2GP-PLYP-D3(BJ)": 1.9}, "agreement": "They agree on its sign, and span 0.36 eV (22% of ωB97M-V's).", "of_which_eV": {"spin–orbit": 0.0}}, "the_ion's_relaxation_from_the_neutral's_structure_in_ωB97M-V_eV": -0.37, "the_extra_electron's_orbital_in_the_relaxed_anion_in_ωB97M-V": {"percent_on": {"Cr 3d": 39, "C 2p": 34, "O 2p": 15, "beyond the free atoms' filled and partly filled shells": 6}, "rms_radius_Å": 1.9, "without_that_electron_it_is_a": "singlet"}}, "breaking": {"a_threshold_is": "The least energy that an electron has to bring, for two parts at rest in their lowest forms. An ion can appear later than that, since no barrier or rate of breaking is calculated, and attachment happens only at the molecule's resonances, which aren't calculated either. A negative threshold means that the step gives out energy. To break a bond into neutrals or an ion pair, an electron usually has to excite the molecule first, which can take several eV more than the energy given. Only the breaks that are listed were calculated, and another, such as one within a ligand or the loss of H2 or HX, may need less.", "breaks": [{"parts": [{"species": "Cr(CO)3(OH2)", "name": "aquatricarbonylchromium", "spins": {"Cr(CO)3(OH2)": "singlet", "Cr(CO)3(OH2)⁺": "sextet", "Cr(CO)3(OH2)⁻": "doublet"}, "in_ωB97M-V_eV": {"adiabatic ionisation energy": 5.59, "adiabatic electron affinity": 0.57}}, {"species": "CO", "name": "carbon monoxide", "spins": {"CO": "singlet", "CO⁺": "doublet"}, "in_ωB97M-V_eV": {"adiabatic ionisation energy": 14.21}, "notes": ["No form of CO⁻ was found that holds its electron and lies less than 1 eV above CO, in ωB97X-D3(BJ) and without zero-point energy."]}], "thresholds": [{"bond dissociation energy at 0 K": "Cr(CO)4(OH2) → Cr(CO)3(OH2) + CO", "eV": {"ωB97M-V": 1.39, "PBE0-D3(BJ)": 1.66, "r²SCAN-D4": 1.77, "B2GP-PLYP-D3(BJ)": 1.77}, "agreement": "They agree on its sign, and span 0.38 eV (27% of ωB97M-V's).", "of_which_eV": {"zero-point": -0.11, "spin–orbit": 0.0}}, {"dissociative ionisation": "e⁻ + Cr(CO)4(OH2) → Cr(CO)3(OH2)⁺ + CO + 2 e⁻", "eV": {"ωB97M-V": 6.98, "PBE0-D3(BJ)": 7.74, "r²SCAN-D4": 8.63, "B2GP-PLYP-D3(BJ)": 8.94}, "agreement": "They agree on its sign, and span 1.96 eV (28% of ωB97M-V's).", "of_which_eV": {"zero-point": -0.24, "spin–orbit": 0.0}, "dissociation_energy_of_Cr(CO)4(OH2)⁺_into_these_in_ωB97M-V_eV": 0.5}, {"dissociative ionisation": "e⁻ + Cr(CO)4(OH2) → Cr(CO)3(OH2) + CO⁺ + 2 e⁻", "eV": {"ωB97M-V": 15.61, "PBE0-D3(BJ)": 15.63, "r²SCAN-D4": 15.61, "B2GP-PLYP-D3(BJ)": 15.79}, "agreement": "They agree on its sign, and span 0.18 eV (1% of ωB97M-V's).", "of_which_eV": {"zero-point": -0.11, "spin–orbit": 0.0}, "dissociation_energy_of_Cr(CO)4(OH2)⁺_into_these_in_ωB97M-V_eV": 9.12}, {"dissociative attachment": "e⁻ + Cr(CO)4(OH2) → Cr(CO)3(OH2)⁻ + CO", "eV": {"ωB97M-V": 0.82, "PBE0-D3(BJ)": 0.8, "r²SCAN-D4": 0.74, "B2GP-PLYP-D3(BJ)": 1.44}, "agreement": "They agree on its sign, and span 0.70 eV (85% of ωB97M-V's).", "of_which_eV": {"zero-point": -0.17, "spin–orbit": 0.0}, "dissociation_energy_of_Cr(CO)4(OH2)⁻_into_these_in_ωB97M-V_eV": 1.82}, {"ion pair": "e⁻ + Cr(CO)4(OH2) → Cr(CO)3(OH2)⁻ + CO⁺ + e⁻", "eV": {"ωB97M-V": 15.04, "PBE0-D3(BJ)": 14.77, "r²SCAN-D4": 14.57, "B2GP-PLYP-D3(BJ)": 15.46}, "agreement": "They agree on its sign, and span 0.89 eV (6% of ωB97M-V's).", "of_which_eV": {"zero-point": -0.16, "spin–orbit": 0.0}}]}, {"parts": [{"species": "Cr(CO)4", "name": "tetracarbonylchromium", "spins": {"Cr(CO)4": "singlet", "Cr(CO)4⁺": "sextet", "Cr(CO)4⁻": "doublet"}, "in_ωB97M-V_eV": {"adiabatic ionisation energy": 6.25, "adiabatic electron affinity": 1.51}}, {"species": "H2O", "name": "water", "spins": {"H2O": "singlet", "H2O⁺": "doublet"}, "in_ωB97M-V_eV": {"adiabatic ionisation energy": 12.48}, "notes": ["No form of H2O⁻ was found that holds its electron and lies less than 1 eV above H2O, in ωB97X-D3(BJ) and without zero-point energy."]}], "thresholds": [{"bond dissociation energy at 0 K": "Cr(CO)4(OH2) → Cr(CO)4 + H2O", "eV": {"ωB97M-V": 0.98, "PBE0-D3(BJ)": 1.02, "r²SCAN-D4": 1.1, "B2GP-PLYP-D3(BJ)": 1.22}, "agreement": "They agree on its sign, and span 0.24 eV (24% of ωB97M-V's).", "of_which_eV": {"zero-point": -0.11, "spin–orbit": 0.0}}, {"dissociative ionisation": "e⁻ + Cr(CO)4(OH2) → Cr(CO)4⁺ + H2O + 2 e⁻", "eV": {"ωB97M-V": 7.23, "PBE0-D3(BJ)": 7.91, "r²SCAN-D4": 8.79, "B2GP-PLYP-D3(BJ)": 9.12}, "agreement": "They agree on its sign, and span 1.89 eV (26% of ωB97M-V's).", "of_which_eV": {"zero-point": -0.26, "spin–orbit": 0.0}, "dissociation_energy_of_Cr(CO)4(OH2)⁺_into_these_in_ωB97M-V_eV": 0.74}, {"dissociative ionisation": "e⁻ + Cr(CO)4(OH2) → Cr(CO)4 + H2O⁺ + 2 e⁻", "eV": {"ωB97M-V": 13.45, "PBE0-D3(BJ)": 13.42, "r²SCAN-D4": 13.45, "B2GP-PLYP-D3(BJ)": 13.7}, "agreement": "They agree on its sign, and span 0.28 eV (2% of ωB97M-V's).", "of_which_eV": {"zero-point": -0.19, "spin–orbit": 0.0}, "dissociation_energy_of_Cr(CO)4(OH2)⁺_into_these_in_ωB97M-V_eV": 6.97}, {"dissociative attachment": "e⁻ + Cr(CO)4(OH2) → Cr(CO)4⁻ + H2O", "eV": {"ωB97M-V": -0.53, "PBE0-D3(BJ)": -0.79, "r²SCAN-D4": -0.92, "B2GP-PLYP-D3(BJ)": -0.51}, "agreement": "They agree on its sign, and span 0.41 eV (77% of ωB97M-V's).", "of_which_eV": {"zero-point": -0.15, "spin–orbit": 0.0}, "dissociation_energy_of_Cr(CO)4(OH2)⁻_into_these_in_ωB97M-V_eV": 0.46}, {"ion pair": "e⁻ + Cr(CO)4(OH2) → Cr(CO)4⁻ + H2O⁺ + e⁻", "eV": {"ωB97M-V": 11.94, "PBE0-D3(BJ)": 11.61, "r²SCAN-D4": 11.44, "B2GP-PLYP-D3(BJ)": 11.96}, "agreement": "They agree on its sign, and span 0.52 eV (4% of ωB97M-V's).", "of_which_eV": {"zero-point": -0.22, "spin–orbit": 0.0}}]}], "notes": ["In ωB97M-V the lowest dissociative ionisation here is e⁻ + Cr(CO)4(OH2) → Cr(CO)3(OH2)⁺ + CO + 2 e⁻, at 6.98 eV. It's the lowest in the other methods too.", "In ωB97M-V the lowest dissociative attachment here is e⁻ + Cr(CO)4(OH2) → Cr(CO)4⁻ + H2O, at -0.53 eV. It's the lowest in the other methods too."]}, "structures": [{"species": "Cr(CO)4(OH2)", "spin": "singlet", "in_ωB97X-D3(BJ)": {"parts": [{"part": "Cr", "count": 1, "Hirshfeld_charge_e": 0.27}, {"part": "CO", "count": 2, "distances_Å": {"Cr–C": 1.835}, "Hirshfeld_charge_e": -0.15}, {"part": "CO", "count": 2, "distances_Å": {"Cr–C": 1.899}, "Hirshfeld_charge_e": -0.1}, {"part": "OH2", "count": 1, "distances_Å": {"Cr–O": 2.114}, "Hirshfeld_charge_e": 0.24}], "angles_degrees": {"C–Cr–C": [87, 91, 171], "C–Cr–O": [94, 120, 150]}, "zero_point_energy_eV": 1.618, "atoms_Å": "Cr 0.000 0.000 0.000; C 0.640 0.761 -1.542; O 1.048 1.239 -2.504; C -1.532 -0.498 -0.859; O -2.502 -0.816 -1.388; C -0.848 1.665 0.340; O -1.401 2.663 0.409; C 0.762 -1.626 -0.618; O 1.161 -2.574 -1.116; O 0.256 -0.468 2.045; H 0.427 -1.366 2.341; H -0.237 -0.013 2.734"}}, {"species": "Cr(CO)4(OH2)⁺", "spin": "quartet", "⟨S²⟩_in_ωB97M-V": 3.82, "spins_relaxed": ["doublet", "quartet", "sextet"], "electronic_energies_of_other_low_spins_over_this_one_eV": {"doublet": {"ωB97M-V": 0.15, "PBE0-D3(BJ)": 0.16, "r²SCAN-D4": -0.1, "B2GP-PLYP-D3(BJ)": -0.29}, "sextet": {"ωB97M-V": 0.38, "PBE0-D3(BJ)": 0.64, "r²SCAN-D4": 0.89, "B2GP-PLYP-D3(BJ)": 0.36}}, "starts_relaxed": {"by the learned potential": 66, "by DFT": 7}, "in_ωB97X-D3(BJ)": {"parts": [{"part": "Cr", "count": 1, "Hirshfeld_charge_e": 0.37, "Hirshfeld_spin": 2.73}, {"part": "CO", "count": 4, "distances_Å": {"Cr–C": 2.034}, "Hirshfeld_charge_e": 0.1, "Hirshfeld_spin": 0.05}, {"part": "OH2", "count": 1, "distances_Å": {"Cr–O": 2.216}, "Hirshfeld_charge_e": 0.25, "Hirshfeld_spin": 0.06}], "angles_degrees": {"C–Cr–C": [89, 162, 164], "C–Cr–O": [98, 99]}, "zero_point_energy_eV": 1.515, "atoms_Å": "Cr 0.000 0.000 0.000; C 1.675 1.013 -0.553; O 2.598 1.572 -0.866; C -1.813 -0.923 -0.005; O -2.817 -1.429 -0.016; C -0.963 1.778 0.200; O -1.499 2.761 0.298; C 0.817 -1.682 -0.794; O 1.267 -2.609 -1.244; O 0.526 -0.343 2.125; H 0.624 0.330 2.809; H 0.706 -1.193 2.542"}}, {"species": "Cr(CO)4(OH2)⁻", "spin": "doublet", "⟨S²⟩_in_ωB97M-V": 0.77, "spins_relaxed": ["doublet", "quartet"], "starts_relaxed": {"by the learned potential": 44, "by DFT": 4}, "in_ωB97X-D3(BJ)": {"parts": [{"part": "Cr", "count": 1, "Hirshfeld_charge_e": 0.12, "Hirshfeld_spin": 0.49}, {"part": "CO", "count": 1, "distances_Å": {"Cr–C": 1.804}, "Hirshfeld_charge_e": -0.29, "Hirshfeld_spin": 0.02}, {"part": "CO", "count": 1, "distances_Å": {"Cr–C": 1.805}, "Hirshfeld_charge_e": -0.35, "Hirshfeld_spin": 0.01}, {"part": "CO", "count": 2, "distances_Å": {"Cr–C": 1.875}, "Hirshfeld_charge_e": -0.3, "Hirshfeld_spin": 0.23}, {"part": "OH2", "count": 1, "distances_Å": {"Cr–O": 2.331}, "Hirshfeld_charge_e": 0.11, "Hirshfeld_spin": 0.03}], "angles_degrees": {"C–Cr–C": [86, 89, 100, 158], "C–Cr–O": [93, 95, 176]}, "zero_point_energy_eV": 1.558, "atoms_Å": "Cr 0.000 0.000 0.000; C 0.764 0.667 -1.492; O 1.235 1.105 -2.464; C -1.620 0.482 -0.635; O -2.637 0.821 -1.104; C 0.511 1.599 0.836; O 0.834 2.635 1.256; C 0.183 -1.686 -0.800; O 0.305 -2.681 -1.391; O -0.825 -0.908 1.982; H -1.411 -1.422 1.411; H -1.279 -0.063 2.093"}}], "notes_on_the_results": {"doubts": ["ωB97M-V lies 0.76 eV outside the other functionals' range for e⁻ + Cr(CO)4(OH2) → Cr(CO)3(OH2)⁺ + CO + 2 e⁻ (and over 0.3 eV for the adiabatic ionisation energy and 1 more threshold), so the main value is unsure. In smaller compounds of transition metals where it did so, CCSD(T) usually lay towards the others.", "The double hybrid lies 0.90 eV outside the other functionals' range for the vertical electron affinity (and over 0.6 eV for the vertical ionisation energy, the adiabatic ionisation energy and 1 threshold). Either side may be wrong, as where one determinant describes a species badly.", "The methods disagree on the spin of Cr(CO)4(OH2)⁺: the doublet is lower in r²SCAN-D4 and B2GP-PLYP-D3(BJ), by up to 0.29 eV. The relaxed Cr(CO)4(OH2)⁺ is taken as the quartet in every method.", "In the reference determinant of B2GP-PLYP-D3(BJ), Cr(CO)4(OH2)⁺ is a mixture of spins (⟨S²⟩ is 4.08, against 3.75 for a pure quartet), which makes B2GP-PLYP-D3(BJ) less sure.", "The methods disagree on the spin of Cr(CO)3(OH2)⁺: the quartet is lower in r²SCAN-D4, by up to 0.05 eV. The relaxed Cr(CO)3(OH2)⁺ is taken as the sextet in every method.", "The quartet of Cr(CO)3(OH2)⁻ lies too close to its doublet to be sure of its spin.", "In the reference determinant of B2GP-PLYP-D3(BJ), Cr(CO)3(OH2)⁻ is a mixture of spins (⟨S²⟩ is 1.35, against 0.75 for a pure doublet), which makes B2GP-PLYP-D3(BJ) less sure.", "The methods disagree on the spin of Cr(CO)4⁺: the quartet is lower in PBE0-D3(BJ) and r²SCAN-D4, by up to 0.15 eV. The relaxed Cr(CO)4⁺ is taken as the sextet in every method.", "In the reference determinant of B2GP-PLYP-D3(BJ), Cr(CO)4⁻ is a mixture of spins (⟨S²⟩ is 0.96, against 0.75 for a pure doublet), which makes B2GP-PLYP-D3(BJ) less sure.", "In the reference determinant of B2GP-PLYP-D3(BJ), Cr(CO)4(OH2)⁻ at the neutral's structure is a mixture of spins (⟨S²⟩ is 1.25, against 0.75 for a pure doublet), which makes B2GP-PLYP-D3(BJ) less sure.", "In B2GP-PLYP-D3(BJ), Cr(CO)4(OH2)⁻ at the neutral's structure slid away from the electronic state that it started in.", "In B2GP-PLYP-D3(BJ) the adiabatic ionisation energy is above the vertical one, by up to 0.15 eV in electronic energy, which a method's own lowest structures and states couldn't give. These are single points on ωB97X-D3(BJ)'s, so at least one of the two values is poor there."]}, "run_times": ["ωB97X-D3(BJ) relaxations of a neutral species, with its vibrations, and its single points in four functionals and with spin–orbit coupling, and its ions at that structure, its Hartree–Fock orbitals and its dipole in small fields, in PySCF, 3 runs (9 to 12 atoms): 1,621 to 2,470 s each on 8 vCPUs (AMD EPYC).", "search over the ions' shapes, conformers and spins, with the learned potential OrbMol-v2, 4 runs (3 to 12 atoms): 15 to 172 s each on 4 vCPUs (AMD EPYC, Intel Xeon).", "ωB97X-D3(BJ) relaxations of a cation, with its vibrations, and its single points in four functionals and with spin–orbit coupling, in PySCF, 3 runs (9 to 12 atoms): 1,709 to 3,656 s each on 8 vCPUs (AMD EPYC).", "ωB97X-D3(BJ) relaxations of an anion, with its vibrations, and its single points in four functionals and with spin–orbit coupling, in PySCF, 3 runs (9 to 12 atoms): 2,830 to 4,021 s each on 8 vCPUs (AMD EPYC, Intel Xeon).", "search over shapes, conformers and spins, with the learned potential OrbMol-v2 (10 atoms): 87 s on 4 vCPUs (AMD EPYC).", "ωB97X-D3(BJ) relaxations of an anion, with its vibrations, and its single points in four functionals and with spin–orbit coupling, in PySCF (10 atoms): 2,019 s on 16 vCPUs (Intel Xeon).", "ωB97X-D3(BJ) relaxations of a neutral species, with its vibrations, and its single points in four functionals and with spin–orbit coupling, and its ions at that structure, its Hartree–Fock orbitals and its dipole in small fields, in PySCF, 2 runs (2 to 3 atoms): 21 to 22 s each on 4 vCPUs (AMD EPYC).", "ωB97X-D3(BJ) relaxations of a cation, with its vibrations, and its single points in four functionals and with spin–orbit coupling, in PySCF, 2 runs (2 to 3 atoms): 21 to 26 s each on 4 vCPUs (AMD EPYC).", "ωB97X-D3(BJ) relaxations of an anion, in PySCF, 2 runs (2 to 3 atoms): 13 to 14 s each on 4 vCPUs (AMD EPYC)."]}